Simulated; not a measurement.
{"formula": "BaZnOTe", "space_group": "P6_3mc", "property": "spin–orbit splittings at the band edges", "method": {"name": "r²SCAN with spin–orbit coupling", "program": "dft", "known_error": "In our tests on 11 semiconductors with no atom heavier than tellurium, r²SCAN's split-off energies were typically 5% under the measured ones (in Carrier and Wei, arXiv:cond-mat/0403409), while its gaps are usually too narrow, and its spin splittings have had only one test against measurement (Sakano et al., arXiv:1205.3005)."}, "notes": ["The bands, and so the gap, were made self-consistent with spin–orbit coupling, with no atom moved.", "The remaining notes are on the crystal's structure and ground state.", "The gap of an oxide of Zn, Cd, In or tetravalent Sn in r²SCAN+rVV10 is often half the real one.", "With spin–orbit coupling a gap in r²SCAN+rVV10 is usually too narrow, so it needn't be nearer the real one than the gap without."], "structure": {"cell": {"a": 4.306, "c": 12.624}, "sites": [["Ba", "2b", "1/3", "2/3", 0], ["Zn", "2b", "1/3", "2/3", 0.3008], ["O", "2b", "1/3", "2/3", 0.4503], ["Te", "2a", 0, 0, 0.2207]], "relaxed_in": "r²SCAN+rVV10", "starting_structure": "a calculated one from the Open Quantum Materials Database"}, "values": {"r²SCAN_gap_without_the_coupling_eV": 2.41, "r²SCAN_gap_with_the_coupling_eV": 2.16, "valence_top_at": "Γ", "conduction_bottom_at": "Γ", "valence_spin_splitting_meV": 0, "valence_spin_splitting_coefficient_α_eV_Å": "under 0.05", "conduction_spin_splitting_meV": 10, "conduction_spin_splitting_coefficient_α_eV_Å": 0.42}, "ground_state": {"method": "r²SCAN+rVV10", "program": "dft", "energy_above_hull_meV_per_atom": 48, "magnetic_order": "none"}, "notes_on_the_results": {"notes": ["Without the coupling, neither edge is a threefold level that lies clear of the other bands, so no split-off energy is given.", "Spins at the valence edge: the band's two branches lie within 1 meV of each other. Near Γ they have no splitting that is linear in k, or one with a coefficient under 0.05 eV Å.", "Spins at the conduction edge: the band's two branches lie 9.8 meV apart. The edge lies 0.012 Å⁻¹ from Γ, where time reversal makes them meet, and under 1 meV lower than the band there. Near Γ they part by 2αk, with a linear coefficient α of 0.42 eV Å across [0 0 1] and next to nothing along it. The spins circle round the point at right angles to k, in Rashba's pattern. Their component along any one axis makes up at most 50% of their squared length, with each direction of k weighted by its splitting squared. Rashba's pattern makes up 100% of the spins' squared length, with the same weights.", "The remaining notes are on the crystal's structure and ground state.", "The crystal's relaxation began in space group Cmc2_1 with 8 atoms in the primitive cell, and ended within 0.03 Å of the higher symmetry of space group P6_3mc.", "Another structure of this formula, one from Alexandria in space group P6_3mc too but with its atoms arranged differently, lies 14 meV per atom below the crystal."]}, "run_times": {"this_property": ["r²SCAN single point, 2 runs (8 atoms): 9 s (42 k-points) and 18 s (225 k-points) on 4 vCPUs (AMD EPYC).", "r²SCAN single point with band energies, 2 runs (8 atoms, 42 k-points): 10 s (bands at 4 k-points) and 23 s (bands at 78 k-points) on 4 vCPUs (AMD EPYC).", "r²SCAN+SOC single point with band energies (8 atoms, 42 k-points, with a search for the band edges over many further k-points): 39 s on 16 vCPUs (AMD EPYC).", "Together these used 14 vCPU-minutes."]}}